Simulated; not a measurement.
{"formula": "Pr3Au3Sb4", "space_group": "I-43d", "property": "electric field gradients and quadrupole couplings", "method": {"name": "r²SCAN+rVV10", "program": "our DFT code", "known_error": "These runs use's own PAW data, which differ from the ground state's."}, "notes": ["The gradients are for atoms at rest. Vzz is the tensor's principal value of largest size. A coupling is the size of eQVzz/h, for the isotope's tabulated quadrupole moment Q (Stone, IAEA, INDC(NDS)-0833, 2021).", "Spin–orbit coupling is left out, which can move the gradients at and beside Au and Sb. In our tests it moved some heavy elements' by next to nothing, and Bi's in Bi₂Se₃ by over half.", "Any hyperfine field from the 4f moments of Pr is left out.", "The remaining notes are on the crystal's structure and ground state.", "Pr is calculated as trivalent, with its 4f electrons held in the core, so their moment and levels are left out. Its PAW file is pslibrary's, regenerated with an added f projector that was set by agreement with VASP.", "Without spin–orbit coupling, a narrow gap in r²SCAN+rVV10 of a compound of Sb, Te, Hg or Tl can be too wide as well as too narrow.", "With spin–orbit coupling a gap in r²SCAN+rVV10 is usually too narrow, so it needn't be nearer the real one than the gap without.", "The ground state's values with spin–orbit coupling are our DFT code's without it, plus the changes that VASP finds in r²SCAN, since our DFT code can't add it with our PAW files that hold 4f electrons in the core."], "caution": "The crystal's structure or ground state is in some doubt; see the notes after the results.", "values": {"sites": {"Pr": {"Vzz_1e21_V_per_m2": null}, "Au": {"Vzz_1e21_V_per_m2": -1.01, "asymmetry": 0.0, "Vzz_axis": "along ⟨100⟩", "isotope": "197Au", "quadrupole_coupling_size_MHz": 13.3, "highest_NQR_line_MHz": 6.65}, "Sb": {"Vzz_1e21_V_per_m2": -24.1, "asymmetry": 0.0, "isotope": "121Sb", "quadrupole_coupling_size_MHz": 316, "highest_NQR_line_MHz": 94.8}}}, "structure": {"cell": {"a": 10.079}, "sites": [["Pr", "12a", 0.375, 0, 0.25], ["Au", "12b", 0.875, 0, 0.25], ["Sb", "16c", 0.0852, 0.0852, 0.0852]], "relaxed_in": "r²SCAN+rVV10", "starting_structure": "a calculated one from the Materials Project"}, "ground_state": {"method": "r²SCAN+rVV10", "program": "our DFT code", "energy_above_hull_meV_per_atom": 0, "magnetic_order_without_4f_moments": "none"}, "notes_on_the_results": {"notes": ["In 10²¹ V/m², Vzz comes out as +4.95 (asymmetry 0.00) at Pr. That isn't given as a value, since the 4f electrons are frozen as a round shell, which leaves out their own gradient.", "Among the atoms of Au, Vzz lies along 3 different directions.", "By Löwdin's projections in our DFT code, Au's d orbitals hold 9.59 electrons, and dxy + dx²−y² − (dxz + dyz)/2 − dz² is +0.02, with z along the axis of Vzz. These counts move charge from anions to cations, so they compare only between sites with like neighbours, and to about 0.03 electron. A positive imbalance makes Vzz more positive, but uneven p orbitals, which aren't counted, often outweigh it.", "The gradient at Au is less sure than the known error says. Those of linear gold(I) were 11 to 38% too small, and those of square-planar gold(III) up to 1.9 mm/s off, most of all where the measured one is near zero.", "The remaining notes are on the crystal's structure and ground state.", "The ground state's band edges weren't searched for again with spin–orbit coupling, so its gap with that may be too wide."]}, "run_times": {"this_property": ["Our DFT code, r²SCAN+rVV10 single point with electric field gradients (20 atoms, 5×5×5 k-mesh): 61 s on 4 vCPUs (Intel Xeon).", "Our DFT code, r²SCAN+rVV10 single point (20 atoms, 5×5×5 k-mesh): 54 s on 4 vCPUs (AMD EPYC).", "Together these used 7.7 vCPU-minutes."]}}